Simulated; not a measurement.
{"formula": "Y3Pd2Si3", "space_group": "Cmcm", "property": "thermal expansion", "method": {"name": "the quasi-harmonic approximation to first order (Grüneisen's relation), by finite displacements in r²SCAN", "program": "The DFT code for the forces and stresses, with our own scripts for the phonons and their sums", "known_error": "In our test of r²SCAN on 24 metals, mostly elements, the mean coefficient near 300 K was typically 10% from the measured one, and nine in ten were within 27%, while along an axis r²SCAN and PBEsol differed by up to 7 × 10⁻⁶/K in seven metals, and by 17 in a layered one."}, "notes": ["The phonons are frozen waves at 2 special wavevectors, in supercells of up to 32 atoms, with the crystal pulled and pushed by up to 0.8%.", "The modes and the stiffness are kept as at 0 K, so above 300 K a real crystal's coefficient usually rises further than these do.", "The full quasi-harmonic approximation, which lets the crystal soften as it swells, is no surer than the first order. Here the full approximation takes each frequency as a straight line in the strain. In our test on seven cubic crystals, a fifth to a third of its rise over the first-order value came from that simplification.", "In our test, a finer set of wavevectors typically moved the Grüneisen parameter of a group of modes by under 0.1, but by up to 0.4, and its mean frequency by up to 6%.", "The listed modes are at the volume of 0 K, and their Grüneisen parameters are for pressure from all sides. A single mode's is less sure than a group's, above all at a low frequency.", "In a metal the axes are much less sure than their mean.", "Left out are defects, melting and other changes of phase, and any anharmonicity beyond the modes' shift with strain.", "A mean coefficient is over the directions, and at one temperature unless a range is named. The bulk moduli are Reuss's bound. Those at 0 and 300 K are the static lattice's at those temperatures' volumes, so they have only the softening that comes from swelling. The modes are grouped by frequency, and their Grüneisen parameters are weighted by heat capacity. Those, the thermal pressures and any compliances are at the volume of 0 K with zero-point motion, and the mean coefficient is the thermal pressure over three times the modulus there.", "Wavevectors q are in the reciprocal axes of the conventional cell. After ≡ comes the shortest equivalent one."], "caution": "Some of these results are doubtful; see the notes after them.", "values": {"mean_linear_expansion_at_300_K_1e-6_per_K": 12.5, "expansion_by_axis_at_300_K_1e-6_per_K": {"a": 6.9, "b": 13.0, "c": 17.6}, "thermal_pressure_by_axis_at_300_K_MPa_per_K": {"a": 3.3, "b": 3.9, "c": 4.0}, "compliances_at_0_K_per_TPa": {"S11": 6.42, "S22": 7.98, "S33": 7.52, "S12": -2.74, "S13": -0.87, "S23": -2.36}, "mean_linear_expansion_by_temperature_1e-6_per_K": {"100 K": 8.7, "200 K": 11.7, "300 K": 12.5, "400 K": 12.8, "500 K": 12.9, "700 K": 13.0, "1000 K": 13.0, "1300 K": null}, "mean_linear_expansion_from_300_to_1000_K_1e-6_per_K": 12.9, "fully_quasi_harmonic_expansion_at_300_K_1e-6_per_K": 14.2, "electrons_part_of_expansion_1e-6_per_K": -0.1, "mean_gruneisen_parameter_at_300_K": 1.9, "mean_frequency_by_third_of_the_modes_cm-1": {"lowest": 100, "middle": 152, "highest": 284}, "gruneisen_parameter_by_third_of_the_modes": {"lowest": 2.3, "middle": 1.8, "highest": 1.6}, "part_of_mean_expansion_by_third_of_the_modes_1e-6_per_K": {"lowest": 5.3, "middle": 4.1, "highest": 3.2}, "thermal_pressure_at_300_K_MPa_per_K": 3.7, "zero_point_swelling_percent_of_volume": 0.46, "volume_at_300_K_Å3_per_atom": 19.89, "density_at_300_K_g_per_cm3": 5.89, "static_bulk_modulus_GPa": 102, "bulk_modulus_at_0_K_GPa": 100, "bulk_modulus_at_300_K_GPa": 96, "heat_capacity_at_constant_pressure_at_300_K_J_per_K_mol_atoms": 23.9, "specific_heat_at_300_K_J_per_g_K": 0.34, "electrons_part_of_heat_capacity_J_per_K_mol_atoms": 0.2, "calculated_wavevectors": [{"at": "q = (1, 0, 0) ≡ (0, 1, 0)", "percent_of_zone": 50.0, "modes_as_cm-1_and_gruneisen_parameter": [[57, 11.0], [61, 14.0], [61, 0.7], [82, 2.2], [88, 1.3], [88, 1.0], [98, 1.7], [100, 1.3], [101, 0.5], [103, 2.5], [107, 1.5], [113, 1.7], [116, 1.5], [116, 2.1], [118, 1.8], [126, 2.1], [126, 1.9], [130, 1.8], [136, 2.0], [136, 1.9], [137, 1.9], [139, 2.0], [139, 2.1], [140, 1.3], [143, 1.5], [151, 2.2], [152, 1.5], [161, 1.6], [165, 1.7], [179, 2.11], [195, 2.62], [197, 2.05], [201, 2.23], [202, 2.38], [253, 1.5], [257, 2.14], [259, 2.16], [262, 1.25], [265, 1.07], [266, 1.5], [284, 1.74], [289, 1.67], [312, 1.41], [313, 1.42], [316, 1.23], [316, 1.24], [334, 1.23], [336, 1.31]]}, {"at": "q = (1/2, 1/2, 0)", "percent_of_zone": 50.0, "modes_as_cm-1_and_gruneisen_parameter": [[69, 3.2], [75, 2.0], [77, 3.7], [84, 2.1], [101, 1.1], [105, 1.7], [107, 1.3], [108, 1.2], [109, 1.4], [111, 1.9], [112, 1.6], [114, 1.1], [122, 1.1], [124, 1.3], [127, 1.5], [128, 1.8], [130, 1.6], [132, 2.0], [134, 1.6], [140, 1.6], [142, 1.4], [142, 1.7], [146, 1.6], [146, 1.8], [152, 1.7], [156, 1.5], [159, 1.8], [159, 1.5], [160, 1.2], [160, 1.8], [189, 3.17], [192, 3.11], [203, 2.73], [205, 2.82], [255, 1.28], [260, 1.33], [265, 1.37], [268, 1.43], [281, 1.8], [281, 1.67], [284, 1.56], [285, 1.77], [323, 1.22], [323, 1.21], [346, 1.12], [347, 1.09], [351, 1.09], [352, 1.05]]}]}, "structure": {"cell": {"a": 4.255, "b": 10.408, "c": 14.189}, "sites": [["Y", "4c", 0, 0.1317, 0.25], ["Y", "8f", 0, 0.4087, 0.1096], ["Pd", "8f", 0, 0.2995, 0.5965], ["Si", "4c", 0, 0.8358, 0.25], ["Si", "8f", 0, 0.1052, 0.0392]], "relaxed_in": "r²SCAN", "starting_structure": "a calculated one from the Materials Project"}, "ground_state": {"method": "r²SCAN", "program": "dft", "energy_above_hull_meV_per_atom": 4, "magnetic_order": "none"}, "notes_on_the_results": {"notes": ["The wavevectors were chosen by the learned potentials PET-OMAD and PET-MAD, which give 9.8 and 11.3 × 10⁻⁶/K for the mean coefficient at 300 K, on structures that the potentials relaxed and DFT didn't. In our tests such a set typically missed a denser one's mean coefficient by 1%, and one time in ten by 4%, and an axis by three times as much.", "By 1300 K its length along an axis has changed by over 1.7%, beyond which this first-order theory isn't trusted. At face value, and if the crystal stays solid, its mean coefficient is 13.0 × 10⁻⁶/K at 1300 K, which isn't counted as a result.", "No mode at these wavevectors has a negative Grüneisen parameter.", "In DFT the crystal has no imaginary mode at the wavevectors that were calculated for these numbers, near the volume that zero-point motion gives it. The electrons are smeared by 0.25 eV, which can hide an instability that comes from states near the Fermi level. The crystal is stable throughout the zone in the learned potentials PET-OMAD, PET-MAD and PET-OMat, on structures that the potentials relaxed and DFT didn't.", "A separate calculation of its harmonic spectrum, by frozen waves, found no imaginary mode at its own wavevectors."]}, "run_times": {"this_property": ["The learned potential PET-OMAD, relaxation, and quasi-harmonic phonons in supercells (16-atom unit cell): 2.6 min on 4 vCPUs (AMD EPYC).", "The learned potential PET-MAD, relaxation, and quasi-harmonic phonons in supercells (16-atom unit cell): 3.2 min on 4 vCPUs (AMD EPYC).", "The learned potential PET-OMat, relaxation, and quasi-harmonic phonons in supercells (16-atom unit cell): 2.5 min on 4 vCPUs (AMD EPYC).", "r²SCAN single point, 32 runs (16 atoms, 180 k-points): 50 to 75 s each on 4 vCPUs (Intel Xeon), summing to 32 min.", "r²SCAN single point, 126 runs (32 atoms, 48 k-points): 23 to 92 s each on 16 vCPUs, summing to 1.9 h.", "Together these used 33 vCPU-hours."]}}